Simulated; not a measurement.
{"formula": "Rb2SnO3", "space_group": "Cmcm", "property": "effective masses", "method": {"name": "r²SCAN without spin–orbit coupling or phonons, as the bare bands' conductivity masses, averaged over each edge's carriers at 300 K", "program": "The DFT code and BoltzTraP2 26.3.1", "known_error": "We have no test on bands as narrow as its holes', whose masses depend strongly on the functional, and whose real carriers often hop as small polarons, while in our tests the electrons' masses of 12 semiconductors were 8% off HSE06's."}, "notes": ["A carrier's mass is the harmonic mean over directions.", "The distance to the next band is the least at one k-point, among the states within 0.1 eV of the edge.", "Values are capped at 50 mₑ. A heavier mass is only rough, and the interpolation's noise can make it far too light.", "The remaining notes are on the crystal's structure and ground state.", "The gap in r²SCAN is typically 20 to 30% too narrow, by our tests."], "values": {"electron_mass_mₑ": 0.41, "electron_masses_by_direction_mₑ": {"along c": 0.35, "along a": 0.44, "along b": 0.48}, "electron_density_of_states_mass_mₑ": 0.41, "effective_density_of_conduction_states_at_300_K_per_cm3": 6.6e+18, "conduction_bottom_at": "Γ", "distance_to_the_next_conduction_band_eV": 2.88, "hole_mass_mₑ": 4.3, "hole_masses_by_direction_mₑ": {"along c": 2.8, "along b": 3.1, "along a": "over 50"}, "hole_density_of_states_mass_mₑ": 5.5, "effective_density_of_valence_states_at_300_K_per_cm3": 3.2e+20, "valence_top_at": "Γ", "distance_to_the_next_valence_band_eV": 0.08}, "structure": {"cell": {"a": 10.663, "b": 7.472, "c": 5.767}, "sites": [["Rb", "8g", 0.1607, 0.1424, 0.25], ["Sn", "4c", 0, 0.5862, 0.25], ["O", "4c", 0, 0.8453, 0.25], ["O", "8e", 0.3746, 0, 0]], "relaxed_in": "r²SCAN", "starting_structure": "a calculated one from the Open Quantum Materials Database"}, "ground_state": {"method": "r²SCAN", "program": "dft", "energy_above_hull_meV_per_atom": 0, "magnetic_order": "none"}, "notes_on_the_results": {"notes": ["Holes, whose edge lies at Γ: 2.78 mₑ along c, 3.08 along b and 77 along a, with a harmonic mean of 4.30. Their density-of-states mass, with all bands and valleys, is 5.51 mₑ. At the edge's own wavevector, the next band lies 0.21 eV lower. Among the states within 0.1 eV of the edge, that vertical distance falls to about 0.08 eV."]}, "run_times": {"this_property": ["r²SCAN single point with band energies, 2 runs (12 atoms, 36 k-points): 12 s (bands at 67 k-points) and 13 s (bands at 48 k-points) on 4 vCPUs.", "r²SCAN single point with band energies, 4 runs (12 atoms, 36 k-points): from 6 s (bands at 89 k-points) to 9 s (bands at 320 k-points) on 16 vCPUs (AMD EPYC), summing to 31 s.", "BoltzTraP2, band interpolation and Boltzmann transport (12 atoms, 7 bands, 424 irreducible k-points): 13 s on 4 vCPUs (Intel Xeon).", "Together these used 11 vCPU-minutes."]}}